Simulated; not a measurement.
{"series": "A free film of monoclinic (P2₁/c) Hf0.5Zr0.5O2 with (111) faces, 5 layers of cations thick, at its crystal's own lattice, with n × (O replaced by 2 F) on each face of the cell", "what_changes": "the number n", "about": "These values are gathered from the members' own records, and the series may have further members that aren't given here. A pair of members is compared in the methods that have both. The methods disagree on it if two put it in opposite orders, each by more than any stated margin, and it's otherwise too close to tell if one is within that margin. Signs are counted likewise. A percentage is null where the mean size is within the margin. Agreement between methods doesn't show that they're right.", "quantities": [{"quantity": "the mean surface energy of its two faces, against free HF and H2O at 0 K, in J/m²", "methods_and_checks": ["Single points, in VASP unless another code is named, on r²SCAN+rVV10 structures that the learned potential PET-MAD searched, at 0 K with static nuclei. One-shot HSE06 is HSE06's energy and levels on r²SCAN+rVV10's orbitals, without self-consistency. It hasn't been checked against measurements. A search with twice the effort, from another seed, found a lower form, by over 0.02 J/m², in 3 of 34 films with an ending or moved ions that keep their phase. The largest gain was 0.09 J/m², or 8% of their mean surface energy. The records give the forms so found, but a film with no such start may have missed as much."], "members": [{"member": "n = 1", "r²SCAN+rVV10": 0.833, "r²SCAN": 0.625, "PBEsol": 0.633, "LDA": 0.792, "one-shot HSE06": 0.576}, {"member": "n = 2", "r²SCAN+rVV10": 0.169, "r²SCAN": -0.014, "PBEsol": 0.059, "LDA": 0.123, "one-shot HSE06": -0.004}, {"member": "n = 4", "note": "It was cut through a plane of cations, which left at least one face grooved or stepped, with its outer plane only partly filled. Its layers here are equal groups of cations in order of their heights as cut, and one may span two planes. It lies on another cut of the crystal than the one that breaks the fewest bonds, on which it ended higher or left its phase. Like films may lie on either cut, and a difference between them can be mainly due to that. The bare film that its change counts from lies on another cut of the crystal, so that change includes rearranging the film from one cut to the other. Its cut leaves two unlike faces.", "r²SCAN+rVV10": -0.852, "r²SCAN": -1.034, "PBEsol": -0.813, "LDA": -0.866, "one-shot HSE06": -0.926}], "agreement": {"margin": 0.02, "all methods": {"on_each_member's_sign": {"agree": 2, "disagree": 0, "too_close_to_tell": 1}, "on_each_pair's_order": {"agree": 3, "disagree": 0}}, "r²SCAN against r²SCAN+rVV10": {"on_each_member's_sign": {"agree": 2, "disagree": 0, "too_close_to_tell": 1}, "on_each_pair's_order": {"agree": 3, "disagree": 0}, "mean_difference": -0.191, "mean_absolute_difference_as_percent_of_the_mean_size": 30.9, "mean_absolute_difference_in_changes_between_members_as_percent_of_their_mean_size": 1.5}, "PBEsol against r²SCAN+rVV10": {"on_each_member's_sign": {"agree": 3, "disagree": 0}, "on_each_pair's_order": {"agree": 3, "disagree": 0}, "mean_difference": -0.0903, "mean_absolute_difference_as_percent_of_the_mean_size": 18.8, "mean_absolute_difference_in_changes_between_members_as_percent_of_their_mean_size": 14.2}, "LDA against r²SCAN+rVV10": {"on_each_member's_sign": {"agree": 3, "disagree": 0}, "on_each_pair's_order": {"agree": 3, "disagree": 0}, "mean_difference": -0.0337, "mean_absolute_difference_as_percent_of_the_mean_size": 5.4, "mean_absolute_difference_in_changes_between_members_as_percent_of_their_mean_size": 1.9}, "one-shot HSE06 against r²SCAN+rVV10": {"on_each_member's_sign": {"agree": 2, "disagree": 0, "too_close_to_tell": 1}, "on_each_pair's_order": {"agree": 3, "disagree": 0}, "mean_difference": -0.168, "mean_absolute_difference_as_percent_of_the_mean_size": 27.2, "mean_absolute_difference_in_changes_between_members_as_percent_of_their_mean_size": 10.9}}}, {"quantity": "the film's energy over the compound's usual crystal, against free HF and H2O at 0 K, in meV per cation", "methods_and_checks": ["Single points, in VASP unless another code is named, on r²SCAN+rVV10 structures that the learned potential PET-MAD searched, at 0 K with static nuclei. One-shot HSE06 is HSE06's energy and levels on r²SCAN+rVV10's orbitals, without self-consistency. It hasn't been checked against measurements. A search with twice the effort, from another seed, found a lower form, by over 0.02 J/m², in 3 of 34 films with an ending or moved ions that keep their phase. The largest gain was 0.09 J/m², or 8% of their mean surface energy. The records give the forms so found, but a film with no such start may have missed as much."], "members": [{"member": "n = 1", "r²SCAN+rVV10": 254.6, "r²SCAN": 191.0, "PBEsol": 193.7, "LDA": 242.1, "one-shot HSE06": 176.0}, {"member": "n = 2", "r²SCAN+rVV10": 51.6, "r²SCAN": -4.4, "PBEsol": 17.9, "LDA": 37.6, "one-shot HSE06": -1.2}, {"member": "n = 4", "note": "It was cut through a plane of cations, which left at least one face grooved or stepped, with its outer plane only partly filled. Its layers here are equal groups of cations in order of their heights as cut, and one may span two planes. It lies on another cut of the crystal than the one that breaks the fewest bonds, on which it ended higher or left its phase. Like films may lie on either cut, and a difference between them can be mainly due to that. The bare film that its change counts from lies on another cut of the crystal, so that change includes rearranging the film from one cut to the other. Its cut leaves two unlike faces.", "r²SCAN+rVV10": -260.4, "r²SCAN": -316.1, "PBEsol": -248.4, "LDA": -264.9, "one-shot HSE06": -283.1}], "agreement": {"margin": 3.0, "all methods": {"on_each_member's_sign": {"agree": 2, "disagree": 1}, "on_each_pair's_order": {"agree": 3, "disagree": 0}}, "r²SCAN against r²SCAN+rVV10": {"on_each_member's_sign": {"agree": 2, "disagree": 1}, "on_each_pair's_order": {"agree": 3, "disagree": 0}, "mean_difference": -58.4, "mean_absolute_difference_as_percent_of_the_mean_size": 30.9, "mean_absolute_difference_in_changes_between_members_as_percent_of_their_mean_size": 1.5}, "PBEsol against r²SCAN+rVV10": {"on_each_member's_sign": {"agree": 3, "disagree": 0}, "on_each_pair's_order": {"agree": 3, "disagree": 0}, "mean_difference": -27.5, "mean_absolute_difference_as_percent_of_the_mean_size": 18.8, "mean_absolute_difference_in_changes_between_members_as_percent_of_their_mean_size": 14.2}, "LDA against r²SCAN+rVV10": {"on_each_member's_sign": {"agree": 3, "disagree": 0}, "on_each_pair's_order": {"agree": 3, "disagree": 0}, "mean_difference": -10.3, "mean_absolute_difference_as_percent_of_the_mean_size": 5.5, "mean_absolute_difference_in_changes_between_members_as_percent_of_their_mean_size": 1.8}, "one-shot HSE06 against r²SCAN+rVV10": {"on_each_member's_sign": {"agree": 2, "disagree": 0, "too_close_to_tell": 1}, "on_each_pair's_order": {"agree": 3, "disagree": 0}, "mean_difference": -51.4, "mean_absolute_difference_as_percent_of_the_mean_size": 27.2, "mean_absolute_difference_in_changes_between_members_as_percent_of_their_mean_size": 10.9}}}, {"quantity": "the film's gap, in eV", "methods_and_checks": ["Single points, in VASP unless another code is named, on r²SCAN+rVV10 structures that the learned potential PET-MAD searched, at 0 K with static nuclei. One-shot HSE06 is HSE06's energy and levels on r²SCAN+rVV10's orbitals, without self-consistency. The crystals' ionisation energies in HSE06, one-shot or self-consistent, against 9 from photoemission on oxides and GaN: 7% off on average (our mark is 10%), and 3 are too large in size; the changes between them are 71% off (mark 50%), and 24 of 27 go the right way. This missed our marks. A search with twice the effort, from another seed, found a lower form, by over 0.02 J/m², in 3 of 34 films with an ending or moved ions that keep their phase. The largest gain was 0.09 J/m², or 8% of their mean surface energy. The records give the forms so found, but a film with no such start may have missed as much. One-shot gaps are wider than self-consistent ones by 10% in TiO2, 32% in CeO2, and within 5% of them in our other compounds that had both."], "members": [{"member": "n = 1", "r²SCAN+rVV10": 4.31, "one-shot HSE06": 5.5}, {"member": "n = 2", "r²SCAN+rVV10": 4.41, "one-shot HSE06": 5.61}, {"member": "n = 4", "note": "It was cut through a plane of cations, which left at least one face grooved or stepped, with its outer plane only partly filled. Its layers here are equal groups of cations in order of their heights as cut, and one may span two planes. It lies on another cut of the crystal than the one that breaks the fewest bonds, on which it ended higher or left its phase. Like films may lie on either cut, and a difference between them can be mainly due to that. The bare film that its change counts from lies on another cut of the crystal, so that change includes rearranging the film from one cut to the other. Its cut leaves two unlike faces.", "r²SCAN+rVV10": 4.32, "one-shot HSE06": 5.53}], "agreement": {"margin": 0.05, "one-shot HSE06 against r²SCAN+rVV10": {"on_each_member's_sign": {"agree": 3, "disagree": 0}, "on_each_pair's_order": {"agree": 2, "disagree": 0, "too_close_to_tell": 1}, "mean_difference": 1.2, "mean_absolute_difference_as_percent_of_the_mean_size": 27.6, "mean_absolute_difference_in_changes_between_members_as_percent_of_their_mean_size": 20.0}}}, {"quantity": "the crystal's ionisation energy through the film's faces, as their mean, in eV", "methods_and_checks": ["Single points, in VASP unless another code is named, on r²SCAN+rVV10 structures that the learned potential PET-MAD searched, at 0 K with static nuclei. One-shot HSE06 is HSE06's energy and levels on r²SCAN+rVV10's orbitals, without self-consistency. The crystals' ionisation energies in HSE06, one-shot or self-consistent, against 9 from photoemission on oxides and GaN: 7% off on average (our mark is 10%), and 3 are too large in size; the changes between them are 71% off (mark 50%), and 24 of 27 go the right way. This missed our marks. A search with twice the effort, from another seed, found a lower form, by over 0.02 J/m², in 3 of 34 films with an ending or moved ions that keep their phase. The largest gain was 0.09 J/m², or 8% of their mean surface energy. The records give the forms so found, but a film with no such start may have missed as much. One-shot gaps are wider than self-consistent ones by 10% in TiO2, 32% in CeO2, and within 5% of them in our other compounds that had both."], "members": [{"member": "n = 1", "r²SCAN+rVV10": 7.97, "one-shot HSE06": 8.7}, {"member": "n = 2", "r²SCAN+rVV10": 8.49, "one-shot HSE06": 9.22}, {"member": "n = 4", "note": "It was cut through a plane of cations, which left at least one face grooved or stepped, with its outer plane only partly filled. Its layers here are equal groups of cations in order of their heights as cut, and one may span two planes. It lies on another cut of the crystal than the one that breaks the fewest bonds, on which it ended higher or left its phase. Like films may lie on either cut, and a difference between them can be mainly due to that. The bare film that its change counts from lies on another cut of the crystal, so that change includes rearranging the film from one cut to the other. Its cut leaves two unlike faces.", "r²SCAN+rVV10": 9.04, "one-shot HSE06": 9.77}], "agreement": {"margin": 0.05, "one-shot HSE06 against r²SCAN+rVV10": {"on_each_member's_sign": {"agree": 3, "disagree": 0}, "on_each_pair's_order": {"agree": 3, "disagree": 0}, "mean_difference": 0.73, "mean_absolute_difference_as_percent_of_the_mean_size": 8.6, "mean_absolute_difference_in_changes_between_members_as_percent_of_their_mean_size": 0.0}}}, {"quantity": "the energy of the change from the bare film, against free HF and H2O at 0 K, in eV for each (O replaced by 2 F)", "methods_and_checks": ["Single points, in VASP unless another code is named, on r²SCAN+rVV10 structures that the learned potential PET-MAD searched, at 0 K with static nuclei. One-shot HSE06 is HSE06's energy and levels on r²SCAN+rVV10's orbitals, without self-consistency. It hasn't been checked against measurements. A search with twice the effort, from another seed, found a lower form, by over 0.02 J/m², in 3 of 34 films with an ending or moved ions that keep their phase. The largest gain was 0.09 J/m², or 8% of their mean surface energy. The records give the forms so found, but a film with no such start may have missed as much."], "members": [{"member": "n = 1", "r²SCAN+rVV10": -2.479, "r²SCAN": -2.403, "PBEsol": -2.159, "LDA": -2.405, "one-shot HSE06": -2.196}, {"member": "n = 2", "r²SCAN+rVV10": -2.255, "r²SCAN": -2.178, "PBEsol": -1.958, "LDA": -2.225, "one-shot HSE06": -1.984}, {"member": "n = 4", "note": "It was cut through a plane of cations, which left at least one face grooved or stepped, with its outer plane only partly filled. Its layers here are equal groups of cations in order of their heights as cut, and one may span two planes. It lies on another cut of the crystal than the one that breaks the fewest bonds, on which it ended higher or left its phase. Like films may lie on either cut, and a difference between them can be mainly due to that. The bare film that its change counts from lies on another cut of the crystal, so that change includes rearranging the film from one cut to the other. Its cut leaves two unlike faces.", "r²SCAN+rVV10": -1.907, "r²SCAN": -1.868, "PBEsol": -1.645, "LDA": -1.869, "one-shot HSE06": -1.697}], "agreement": {"margin": 0.03, "all methods": {"on_each_member's_sign": {"agree": 3, "disagree": 0}, "on_each_pair's_order": {"agree": 3, "disagree": 0}}, "r²SCAN against r²SCAN+rVV10": {"on_each_member's_sign": {"agree": 3, "disagree": 0}, "on_each_pair's_order": {"agree": 3, "disagree": 0}, "mean_difference": 0.064, "mean_absolute_difference_as_percent_of_the_mean_size": 2.9, "mean_absolute_difference_in_changes_between_members_as_percent_of_their_mean_size": 6.6}, "PBEsol against r²SCAN+rVV10": {"on_each_member's_sign": {"agree": 3, "disagree": 0}, "on_each_pair's_order": {"agree": 3, "disagree": 0}, "mean_difference": 0.293, "mean_absolute_difference_as_percent_of_the_mean_size": 13.2, "mean_absolute_difference_in_changes_between_members_as_percent_of_their_mean_size": 10.1}, "LDA against r²SCAN+rVV10": {"on_each_member's_sign": {"agree": 3, "disagree": 0}, "on_each_pair's_order": {"agree": 3, "disagree": 0}, "mean_difference": 0.0473, "mean_absolute_difference_as_percent_of_the_mean_size": 2.1, "mean_absolute_difference_in_changes_between_members_as_percent_of_their_mean_size": 7.7}, "one-shot HSE06 against r²SCAN+rVV10": {"on_each_member's_sign": {"agree": 3, "disagree": 0}, "on_each_pair's_order": {"agree": 3, "disagree": 0}, "mean_difference": 0.255, "mean_absolute_difference_as_percent_of_the_mean_size": 11.5, "mean_absolute_difference_in_changes_between_members_as_percent_of_their_mean_size": 12.8}}}, {"quantity": "the mean surface stress, in N/m", "methods_and_checks": ["Single points, in VASP unless another code is named, on r²SCAN+rVV10 structures that the learned potential PET-MAD searched, at 0 K with static nuclei. One-shot HSE06 is HSE06's energy and levels on r²SCAN+rVV10's orbitals, without self-consistency. It hasn't been checked against measurements. A search with twice the effort, from another seed, found a lower form, by over 0.02 J/m², in 3 of 34 films with an ending or moved ions that keep their phase. The largest gain was 0.09 J/m², or 8% of their mean surface energy. The records give the forms so found, but a film with no such start may have missed as much."], "members": [{"member": "n = 1", "r²SCAN+rVV10": 3.23}, {"member": "n = 2", "r²SCAN+rVV10": 1.78}, {"member": "n = 4", "note": "It was cut through a plane of cations, which left at least one face grooved or stepped, with its outer plane only partly filled. Its layers here are equal groups of cations in order of their heights as cut, and one may span two planes. It lies on another cut of the crystal than the one that breaks the fewest bonds, on which it ended higher or left its phase. Like films may lie on either cut, and a difference between them can be mainly due to that. The bare film that its change counts from lies on another cut of the crystal, so that change includes rearranging the film from one cut to the other. Its cut leaves two unlike faces.", "r²SCAN+rVV10": 1.37}]}]}